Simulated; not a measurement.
{"formula": "CaV3O8", "space_group": "C2/m", "property": "effective masses", "method": {"name": "r²SCAN+U without spin–orbit coupling or phonons, as the bare bands' conductivity masses, averaged over each edge's carriers at 300 K", "program": "The DFT code and BoltzTraP2 26.3.1"}, "notes": ["A carrier's mass is the harmonic mean over directions.", "The distance to the next band is the least at one k-point, among the states within 0.1 eV of the edge.", "A density-of-states mass is that of one band with both spins which would hold as many carriers.", "The moments are held in their order, which a real crystal may have lost at 300 K. Another order, even of nearly the same energy, can halve or double a heavy mass.", "These masses can depend strongly on the U, and with the same U two codes differed by a quarter in one of our tests. Real carriers in such a crystal may hop as small polarons, which are left out.", "Coordinates of k are in the reciprocal axes of the conventional cell.", "The remaining notes are on the crystal's structure and ground state.", "r²SCAN+U can choose the wrong magnetic order, or give one to a crystal that really has none.", "A U can give moments to a compound with one d electron that really has none, as it does the metal SrVO₃, and VO₂, whose ions really pair."], "caution": "Some of these results are doubtful; see the notes after them.", "structure": {"cell": {"a": 8.386, "b": 5.614, "c": 6.781, "beta": 90.92}, "sites": [["Ca", "2a", 0, 0, 0], ["V", "2c", 0, 0, 0.5], ["V", "4i", 0.363, 0, 0.726], ["O", "4i", 0.2173, 0, 0.5434], ["O", "4i", 0.2795, 0, 0.9426], ["O", "8j", 0.0237, 0.2402, 0.2903]], "relaxed_in": "r²SCAN+U (U = 1 eV on V)", "starting_structure": "a calculated one from the Open Quantum Materials Database"}, "values": {"electron_mass_mₑ": 1.8, "electron_masses_by_direction_mₑ": {"along b": 1.0, "along a": 1.6, "along c": 17}, "electron_density_of_states_mass_mₑ": 1.5, "effective_density_of_conduction_states_at_300_K_per_cm3": 4.6e+19, "conduction_bottom_at": "Γ", "distance_to_the_next_conduction_band_of_its_spin_eV": 0.19, "distance_to_the_conduction_bottom_of_the_other_spin_eV": 0.51, "hole_mass_mₑ": 9.6, "hole_masses_by_direction_mₑ": {"at 17° from c": 4.5, "along b": 20, "at 17° from the normal to the bc plane": 23}, "hole_density_of_states_mass_mₑ": 7.2, "effective_density_of_valence_states_at_300_K_per_cm3": 4.9e+20, "valence_top_at": "near k = (1, 0.2, −0.5)", "distance_to_the_next_valence_band_of_its_spin_eV": 0.92, "distance_to_the_valence_top_of_the_other_spin_eV": 1.0}, "ground_state": {"method": "r²SCAN+U", "program": "dft", "energy_above_hull_meV_per_atom": 16, "magnetic_order": "ferromagnetic", "kind_of_order_is_decided_in_this_method": false}, "notes_on_the_results": {"notes": ["The gap of these bands, 0.95 eV, is well under HSE06's, 2.42, but HSE06 can overstate the gaps of such compounds, so either may be the nearer.", "The remaining notes are on the crystal's structure and ground state.", "Learned potentials relaxed some other structures of this formula and put them higher, and DFT didn't calculate them, so one may still be lower.", "The magnetic order is undecided, since the lowest states are too close to rank with confidence.", "The gap depends on the order: in r²SCAN+U and on the same k-points, another state, with opposed spins and no net moment, has a gap that is 0.21 eV wider."], "on_the_method": {"known_error": "We have no test on magnets or on bands as narrow as its holes', whose masses depend strongly on the functional and the U, and whose real carriers often hop as small polarons."}}, "run_times": {"this_property": ["r²SCAN+U single point with band energies, 6 runs (12 atoms, 240 k-points, spin-polarised): from 18 s (bands at 1 k-point) to 41 s (bands at 294 k-points) on 16 vCPUs, summing to 3.0 min.", "BoltzTraP2, band interpolation and Boltzmann transport (12 atoms, 3 bands, 594 irreducible k-points): 11 s on 4 vCPUs (AMD EPYC).", "Together these used 49 vCPU-minutes."]}}